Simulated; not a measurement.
{"formula": "GdPdBi", "space_group": "F-43m", "property": "magnetic ground state among collinear orders", "method": {"name": "r²SCAN+rVV10", "program": "dft", "known_error": "On compounds whose moments are Gd's in our tests, it told rightly whether a magnet has a net moment or is an antiferromagnet in 74 of 88, and gave a net moment to 14 of the 68 antiferromagnets. Its competing phases and elements may have used one too. Put on one zero, their energies agreed within 0.13 meV per atom in nine of ten, but about one magnetic run in fifty ended in another state."}, "notes": ["The moments are spins alone, and a site's is that within a sphere whose radius is about 0.4 of its atom's shortest bond.", "The values with spin–orbit coupling rest on a further run, with no atom moved and the spins started along c. All the others leave it out.", "The ground state's two gaps alone don't show whether spin–orbit coupling has inverted the bands.", "Without spin–orbit coupling, the gap in r²SCAN+rVV10 of a compound of Pb, Bi or Po can be far wider than the real one, as it is in PbTe and Bi₂Te₃.", "With spin–orbit coupling a gap in r²SCAN+rVV10 is usually too narrow, unless the bands are inverted, so it needn't be nearer the real one than the gap without."], "caution": "Some of these results are doubtful; see the notes after them.", "values": {"magnetic_order": "antiferromagnetic", "kind_of_order_is_decided_in_this_method": true, "net_moment_μB_per_formula_unit": 0.0, "site_moments_μB": {"Gd": [7.07, -7.07]}, "with_spin_orbit": {"sizes_of_spin_moments_μB": {"Gd": 7.04}}, "without_it_on_the_same_k_points": {"sizes_of_spin_moments_μB": {"Gd": 7.07}}, "list_of_orders": [{"order": "the ground state's order (spins opposed in half of the Gd–Gd pairs at 4.73 Å and all at 6.69 Å)", "energy_meV_per_magnetic_atom": -8.7}, {"order": "spins opposed in 2/3 of the Gd–Gd pairs at 4.73 Å and 1/3 at 6.69 Å", "energy_meV_per_magnetic_atom": -4.9}, {"order": "spins opposed in 2/3 of the Gd–Gd pairs at 4.73 Å and none at 6.69 Å", "energy_meV_per_magnetic_atom": -3.7}, {"order": "parallel spins", "energy_meV_per_magnetic_atom": 0}]}, "structure": {"cell": {"a": 6.694}, "sites": [["Gd", "4a", 0, 0, 0], ["Pd", "4c", 0.25, 0.25, 0.25], ["Bi", "4b", 0.5, 0.5, 0.5]], "relaxed_in": "r²SCAN+rVV10", "starting_structure": "a calculated one from the Materials Project"}, "measured": ["The measured magnetic order is antiferromagnetic, down to 1.7 K, by magnetic susceptibility, on a polycrystal (Gofryk et al., arXiv:1106.3763, 2011).", "A real order can be non-collinear, or repeat over a longer distance than any of the few arrangements that are calculated."], "ground_state": {"method": "r²SCAN+rVV10", "program": "dft", "energy_above_hull_meV_per_atom": 0}, "notes_on_the_results": {"notes": ["By their coarse meshes of k-points, the list's energies can be several meV off.", "Spins are opposed in half of the Gd–Gd pairs at 4.73 Å and in all at 6.69 Å. The spins form alternating (111) layers, 3.9 Å apart.", "This is the lowest state found from four collinear starts. The list's distances and energies, per Gd, are from rougher runs with fewer k-points, on the structure relaxed from parallel spins. With the full k-points, and relaxed only where that promised a gain, this state lies 8.8 meV per Gd below parallel spins. Relaxing this order promised next to no gain, so its structure is the one to which the parallel start relaxed."]}}